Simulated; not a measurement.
{"formula": "CsCl3", "space_group": "Pnma", "property": "band gap", "method": {"name": "HSE06, without phonons or spin–orbit coupling, but for the values that name the coupling", "program": "dft", "known_error": "In our tests on 150 semiconductors to which it gave 1 to 4 eV, HSE06 missed the measured gap by 0.3 eV on average, and was up to about 1 eV too narrow in ionic ones."}, "notes": ["HSE06's band edges were sought on its k-mesh, at points where the ground state's bands lie at or near their edges, and where its own levels pointed to a narrower gap. So a place that symmetry doesn't fix is usually taken from those bands, and is only rough.", "Coordinates of k are in the reciprocal axes of the conventional cell.", "The remaining notes are on the crystal's structure and ground state.", "DFT overbinds the Cl₃⁻ ion. In our test of the free ion, Cl⁻ and Cl₂ bind by 1.07 eV in CCSD(T), but by 1.50 in r²SCAN and 1.29 in HSE06. So a crystal that holds it can seem more stable than it is, by about that difference for each ion. In our tests on three salts of Br₃⁻ and I₃⁻, which are measured from the solid halogens, r²SCAN and HSE06 differed by under 0.1 eV, against 0.6 to 0.7 for those of F₃⁻."], "values": {"band_gap_eV": 3.88, "gap_type": "indirect", "valence_top_at": "Γ", "conduction_bottom_at": "near k = (0, 0, 0.42)", "least_direct_gap_eV": 3.92, "least_direct_gap_at": "Γ", "band_gap_with_spin_orbit_eV": 3.87}, "structure": {"cell": {"a": 8.947, "b": 6.252, "c": 9.337}, "sites": [["Cs", "4c", 0.1939, 0.25, 0.0502], ["Cl", "4c", 0.1122, 0.25, 0.5742], ["Cl", "4c", 0.3092, 0.25, 0.3949], ["Cl", "4c", 0.4417, 0.25, 0.7557]], "relaxed_in": "r²SCAN+rVV10", "starting_structure": "a calculated one, made by putting other elements into a structure from the Materials Project or the Crystallography Open Database and relaxing it with the learned potential PET-OMat"}, "ground_state": {"method": "r²SCAN+rVV10", "program": "dft", "energy_above_hull_meV_per_atom": 0, "band_gap_eV": 2.84, "magnetic_order": "none"}, "notes_on_the_results": {"notes": ["At their nearest, the two edges' k-points lie 0.28 Å⁻¹ apart.", "The gap with spin–orbit coupling is HSE06's, less the 0.01 eV that the coupling takes from the gap in r²SCAN on this structure."]}, "run_times": {"this_property": ["HSE06 single point with band energies (16 atoms, 24 k-points, bands at 5 k-points): 33 s on 32 vCPUs (Intel Xeon).", "r²SCAN single point, 2 runs (16 atoms): 11 s (24 k-points) and 14 s (72 k-points) on 4 vCPUs.", "r²SCAN single point with band energies (16 atoms, 24 k-points, bands at 58 k-points): 10 s on 16 vCPUs (AMD EPYC).", "r²SCAN single point with band energies, 2 runs (16 atoms, 24 k-points): 12 s (bands at 8 k-points) and 14 s (bands at 7 k-points) on 4 vCPUs (Intel Xeon).", "r²SCAN+SOC single point with band energies (16 atoms, 24 k-points, with a search for the band edges over many further k-points): 19 s on 16 vCPUs (AMD EPYC).", "Together these used 29 vCPU-minutes.", "Of these, the runs added for a study of the band edges with spin–orbit coupling (methods run: r²SCAN, r²SCAN+SOC) used 11 vCPU-minutes.", "A calculation may also rest on runs that weren't added for it."]}}